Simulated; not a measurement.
{"guest": "Br", "face": "Nb(110)", "about": "Br in place of Nb, from the face inwards. That bears on whether it gathers at the face of a growing film of Nb, or is buried in it.", "method": "Plane-wave PAW DFT in VASP 6.6.1, with its usual datasets at 450 eV. rev-vdW-DF2 made the structures, from the proposals of the learned potential PET-MAD. RPBE, BEEF-vdW and r²SCAN+rVV10 are single points on those, with all lengths scaled to each one's own lattice. The face is an ideal one, in a small cell with no other defect, and energies are electronic unless they say otherwise. The slab is Nb48, 11.6 Å thick with its lowest 16 atoms held, in a cell of 0.61 nm² by 25.1 Å. Its k-mesh is 3×3 for structures and 4×4 shifted for energies, which are extrapolated from a Gaussian smearing of 0.2 eV, and have a dipole correction. The slab's runs have no spin, and each state was tested for a magnet from one start in rev-vdW-DF2. Against rev-vdW-DF2's, lengths are +1.2% in RPBE, +0.8% in BEEF-vdW, +0.1% in r²SCAN+rVV10. The guest is counted from HBr less ½ H2, in the gas, and the atom that it replaces from solid Nb.", "search": "One Nb atom was replaced in each of 3 of its planes. At each site, PET-MAD relaxed 32 starts up to 1.5 Å off the site, and DFT the lowest one or two that stayed within 2.4 Å of it and left the other atoms on theirs. Any structure in which whole planes of the film had slid was set aside, even if lower, since these values are for the unfaulted film. The guest may be lower between the atoms, on top of the face, or where a neighbour has filled the site, none of which is sought here, and nor is any barrier.", "known_errors": ["Our check against measurements, mostly quoted ones, had only lone atoms in pure metals, with no halogen and only two on a lattice site. It added the interstitials' zero-point energies. For the deepest H's energy against the enthalpy of solution in the bulk, in 14 cases (H), rev-vdW-DF2 was off by a mean 0.11 eV (24% of their mean size), and by 21% in the changes between them, which met our mark. The first figure is 42% in RPBE, 52% in BEEF-vdW and 23% in r²SCAN+rVV10. For the face's state against the deepest, beside the enthalpy of segregation, in 15 cases (C, S, Si and H), rev-vdW-DF2 was off by a mean 0.29 eV (23% of their mean size), and by 56% in the changes between them, which missed our mark. The first figure is 25% in RPBE, 25% in BEEF-vdW and 30% in r²SCAN+rVV10. Those on a lattice site were off by 0.70 eV (50%) and 0.75 eV (79%), against measurements that we had marked beforehand as weak.", "In random samples, the differences between a case's states and tops moved by a mean 0.01 eV (1% of their mean size) and at most 0.10 eV, in 174 cases, with two more k-points each way in rev-vdW-DF2. Lone atoms' formation energies then moved by a mean 0.01 eV (1% of their mean size) and at most 0.14 eV, in 171 cases. The Bader charges' grid wasn't tested.", "Our DFT code, a second code with its own datasets, differed on the energies between states and tops by a mean 0.02 eV (1% of their mean size) and at most 0.14 eV, in 122 cases, and in r²SCAN+rVV10 by a mean 0.02 eV (1% of their mean size) and at most 0.15 eV, in 122 cases. It didn't repeat the formation energies.", "On lattice sites, a larger slab moved those differences in rev-vdW-DF2 by a mean 0.11 eV (13% of their mean size) and at most 0.53 eV, in 18 cases, and the formation energies by a mean 0.09 eV (5% of their mean size) and at most 0.59 eV, in 20 cases.", "Between the atoms, a larger slab moved those differences in rev-vdW-DF2 by a mean 0.08 eV (4% of their mean size) and at most 0.37 eV, in 9 cases, and the formation energies by a mean 0.05 eV (4% of their mean size) and at most 0.20 eV, in 9 cases.", "With three times the starts, on the same potential, 1 of 119 states and 1 of 15 tops were new or over 0.05 eV lower."], "sites": [{"site_under_the_outermost_atoms_Å": 0.0, "the_guest_lies": "beside or over the vacancy, rather than in it", "formation_energy_eV": {"rev-vdW-DF2": -1.53, "RPBE": -1.13, "BEEF-vdW": -1.41, "r²SCAN+rVV10": -1.66, "range": "0.53 eV, 37% of their mean size", "signs": "agree"}, "energy_over_that_at_4.6_Å_eV": {"rev-vdW-DF2": -2.94, "RPBE": -3.34, "BEEF-vdW": -3.27, "r²SCAN+rVV10": -3.23, "range": "0.40 eV, 13% of their mean size", "signs": "agree"}, "in_rev-vdW-DF2": {"move_off_the_site_Å": 2.01, "height_over_the_clean_face's_outermost_atoms_Å": 1.62, "nearest_neighbours_Å": {"Nb": [2.67, 2.91, 2.91]}, "bader_charge_e": -0.65, "largest_move_of_a_film_atom_Å": 0.15, "it_and_its_neighbours_Å": "Br 0.00 0.00 1.62; Nb 1.74 -1.23 0.02; Nb 1.69 1.68 -0.04; Nb -1.02 -2.16 -0.04"}}, {"site_under_the_outermost_atoms_Å": 2.2, "the_guest_lies": "in the site", "formation_energy_eV": {"rev-vdW-DF2": 1.99, "RPBE": 2.73, "BEEF-vdW": 2.41, "r²SCAN+rVV10": 2.13, "range": "0.74 eV, 32% of their mean size", "signs": "agree"}, "energy_over_that_at_4.6_Å_eV": {"rev-vdW-DF2": 0.57, "RPBE": 0.53, "BEEF-vdW": 0.54, "r²SCAN+rVV10": 0.56, "range": "0.04 eV, 7% of their mean size", "signs": "agree"}, "in_rev-vdW-DF2": {"move_off_the_site_Å": 0.36, "height_over_the_clean_face's_outermost_atoms_Å": -2.6, "nearest_neighbours_Å": {"Nb": [2.64, 2.69, 2.85, 2.85, 2.88, 2.94, 2.94, 3.05, 3.05, 3.2]}, "bader_charge_e": -0.8, "largest_move_of_a_film_atom_Å": 0.18, "it_and_its_neighbours_Å": "Br 0.00 0.00 -2.60; Nb -1.35 0.96 -4.66; Nb 1.44 -1.02 -4.62; Nb -2.63 -1.02 -2.17; Nb 0.09 2.82 -2.17; Nb -1.22 0.86 -0.13; Nb 0.09 -2.91 -2.16; Nb 2.77 0.88 -2.16; Nb -1.29 -1.94 -4.56; Nb 1.40 1.87 -4.56; Nb 1.54 -1.08 -0.01"}}, {"site_under_the_outermost_atoms_Å": 4.6, "the_guest_lies": "in the site", "formation_energy_eV": {"rev-vdW-DF2": 1.42, "RPBE": 2.2, "BEEF-vdW": 1.86, "r²SCAN+rVV10": 1.57, "range": "0.78 eV, 44% of their mean size", "signs": "agree"}, "in_rev-vdW-DF2": {"move_off_the_site_Å": 0.15, "height_over_the_clean_face's_outermost_atoms_Å": -4.73, "nearest_neighbours_Å": {"Nb": [2.76, 2.78, 2.86, 2.86, 2.88, 2.89, 2.99, 3.03, 3.2, 3.21, 3.27, 3.32]}, "bader_charge_e": -0.8, "largest_move_of_a_film_atom_Å": 0.05, "it_and_its_neighbours_Å": "Br 0.00 0.00 -4.73; Nb -1.35 0.96 -6.94; Nb 1.38 -0.97 -6.93; Nb -2.69 -0.96 -4.55; Nb 0.02 2.86 -4.55; Nb 0.03 -2.88 -4.55; Nb 2.73 0.93 -4.55; Nb -1.32 0.94 -2.21; Nb 1.37 -0.97 -2.20; Nb -1.34 -1.93 -6.91; Nb 1.38 1.91 -6.91; Nb -2.66 1.89 -4.56; Nb 2.71 -1.91 -4.55"}}], "doubts": ["Some of these results are doubtful; see the notes after them."], "notes_on_the_results": {"doubts": ["The state at 0.0 Å isn't the lowest that was found. A structure with the guest over 2.4 Å from the site lies 0.04 eV lower, in rev-vdW-DF2 on the structures' mesh, and such structures weren't sought for themselves."]}, "run_times": ["rev-vdW-DF2 single points on a crystal at several volumes in VASP (1 atoms): 382 s on 16 vCPUs (AMD EPYC).", "RPBE single points on a crystal at several volumes in VASP (1 atoms): 25 s on 16 vCPUs (Intel Xeon).", "BEEF-vdW single points on a crystal at several volumes in VASP (1 atoms): 380 s on 16 vCPUs (AMD EPYC).", "r²SCAN+rVV10 single points on a crystal at several volumes in VASP (1 atoms): 96 s on 16 vCPUs (AMD EPYC).", "a search with the learned potential PET-MAD, 4 runs (48 atoms): 49 to 98 s each on 16 vCPUs (AMD EPYC).", "rev-vdW-DF2 relaxation of a slab in VASP, with the learned potential PET-MAD choosing the steps, 6 runs (48 atoms): 1,000 to 2,164 s each on 16 vCPUs (AMD EPYC, Intel Xeon).", "rev-vdW-DF2 single point on a slab in VASP, with Bader's charges by critic2, 4 runs (48 atoms): 579 to 1,203 s each on 16 vCPUs (AMD EPYC, Intel Xeon).", "RPBE, BEEF-vdW and r²SCAN+rVV10 single points on a slab in VASP, 4 runs (48 atoms): 2,673 to 4,356 s each on 16 vCPUs (AMD EPYC).", "rev-vdW-DF2 test for spin in VASP, 4 runs (48 atoms): 1,740 to 2,674 s each on 16 vCPUs (AMD EPYC).", "rev-vdW-DF2 relaxation of a molecule, and its single points in four functionals, in VASP, 2 runs (2 atoms): 132 to 145 s each on 16 vCPUs (AMD EPYC)."]}